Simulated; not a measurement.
{"formula": "C19H18N2", "space_group": "P-1", "property": "effective masses", "method": {"name": "r²SCAN+rVV10 without spin–orbit coupling or phonons, as the bare bands' conductivity masses, averaged over each edge's carriers at 300 K", "program": "The DFT code and BoltzTraP2 26.3.1"}, "notes": ["A carrier's mass is the harmonic mean over directions.", "The distance to the next band is the least at one k-point, among the states within 0.1 eV of the edge.", "A density-of-states mass gives the effective density of states at 300 K, and can lie under the conductivity mass where a band isn't parabolic.", "Values are capped at 50 mₑ. A heavier mass is only rough, and the interpolation's noise can make it far too light.", "Coordinates of k are in the reciprocal axes of the conventional cell.", "The remaining notes are on the crystal's structure and ground state.", "In a crystal of molecules, the gap in r²SCAN+rVV10 was typically 35 to 45% narrower than by G₀W₀ in our tests."], "structure": {"cell": {"a": 7.336, "b": 9.382, "c": 11.071, "alpha": 80.15, "beta": 75.38, "gamma": 76.55}, "sites": [["C", "2i", 0.0787, 0.163, 0.124], ["C", "2i", 0.0937, 0.7927, 0.9328], ["C", "2i", 0.1129, 0.6714, 0.024], ["C", "2i", 0.2286, 0.8699, 0.3731], ["C", "2i", 0.2293, 0.3091, 0.3614], ["C", "2i", 0.2394, 0.5986, 0.4327], ["C", "2i", 0.2434, 0.3292, 0.4893], ["C", "2i", 0.2489, 0.7323, 0.4641], ["C", "2i", 0.2419, 0.8738, 0.8939], ["C", "2i", 0.2524, 0.4691, 0.5186], ["C", "2i", 0.2507, 0.2127, 0.5827], ["C", "2i", 0.2699, 0.2326, 0.7021], ["C", "2i", 0.2756, 0.7383, 0.5852], ["C", "2i", 0.2764, 0.4774, 0.6411], ["C", "2i", 0.2758, 0.6285, 0.0742], ["C", "2i", 0.2731, 0.1107, 0.8037], ["C", "2i", 0.2893, 0.6145, 0.6712], ["C", "2i", 0.4043, 0.8315, 0.9462], ["C", "2i", 0.4222, 0.7087, 0.0356], ["H", "2i", -0.002, 0.6096, 0.0559], ["H", "2i", 0.0348, 0.1476, 0.2264], ["H", "2i", 0.0893, 0.9431, 0.402], ["H", "2i", 0.1049, 0.3841, 0.3331], ["H", "2i", 0.1664, 0.0573, 0.0962], ["H", "2i", 0.1673, 0.2469, 0.0958], ["H", "2i", 0.2202, 0.5938, 0.3397], ["H", "2i", 0.2161, 0.1966, 0.3586], ["H", "2i", 0.2379, 0.845, 0.2788], ["H", "2i", 0.2425, 0.1038, 0.5666], ["H", "2i", 0.2845, 0.8426, 0.6111], ["H", "2i", 0.2906, 0.5305, 0.1416], ["H", "2i", 0.3082, 0.6183, 0.7645], ["H", "2i", 0.3128, 0.1326, 0.8869], ["H", "2i", 0.3398, 0.9319, 0.3687], ["H", "2i", 0.3577, 0.3311, 0.2913], ["H", "2i", 0.451, 0.3256, 0.9248], ["H", "2i", 0.4811, 0.1066, 0.0879], ["N", "2i", 0.2276, 0.9895, 0.7968], ["N", "2i", 0.2864, 0.3596, 0.7309]], "relaxed_in": "r²SCAN+rVV10", "starting_structure": "a measured one from the Crystallography Open Database"}, "values": {"electron_mass_mₑ": 22, "electron_masses_by_direction_mₑ": {"at 11° from [11−1]": 9.6, "at 24° from the normal to the bc plane": 46, "at 6° from [111]": "over 50"}, "electron_density_of_states_mass_mₑ": 12, "effective_density_of_conduction_states_at_300_K_per_cm3": 1e+21, "conduction_bottom_at": "near k = (0.2, −0.33, 0.02)", "distance_to_the_next_conduction_band_eV": 0.11, "hole_mass_mₑ": 3.3, "hole_masses_by_direction_mₑ": {"at 24° from [01−1]": 1.4, "at 18° from [10−1]": 6.9, "at 13° from [111]": 42}, "hole_density_of_states_mass_mₑ": 6.4, "effective_density_of_valence_states_at_300_K_per_cm3": 4.1e+20, "valence_top_at": "zone-boundary point k = (0.5, 0, 0)", "distance_to_the_next_valence_band_eV": 0.03}, "ground_state": {"method": "r²SCAN+rVV10", "program": "dft", "energy_above_hull_meV_per_atom": 150, "magnetic_order": "none"}, "notes_on_the_results": {"notes": ["Electrons, whose edge lies at a point near k = (0.2, −0.33, 0.02): 9.59 mₑ at 11° from [11−1], 46.2 at 24° from the normal to the bc plane and 88 at 6° from [111], with a harmonic mean of 21.8. Their density-of-states mass, with all bands and valleys, is 11.9 mₑ. At the edge's own wavevector, the next band lies 0.28 eV higher. Among the states within 0.1 eV of the edge, that vertical distance falls to about 0.11 eV.", "The remaining notes are on the crystal's structure and ground state.", "Its volume ends 8% smaller than in the measured structure from which it began. The calculation leaves out thermal and zero-point expansion."], "on_the_method": {"known_error": "We have no test on crystals of molecules or on bands as narrow as its electrons' and holes', whose masses depend strongly on the functional, and whose real carriers often hop as small polarons."}}, "run_times": {"this_property": ["r²SCAN+rVV10 single point with band energies, 6 runs (78 atoms, 18 k-points): from 8 s (bands at 1 k-point) to 93 s (bands at 293 k-points) on 16 vCPUs, summing to 5.3 min.", "BoltzTraP2, band interpolation and Boltzmann transport (78 atoms, 5 bands, 574 irreducible k-points): 6 s on 4 vCPUs (AMD EPYC).", "Together these used 85 vCPU-minutes."]}}